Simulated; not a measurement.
{"formula": "MnZrTaO6", "space_group": "P4_2nm", "property": "band gap and magnetic moments under pressure", "method": {"name": "r²SCAN+U (U = 1.7 eV on Mn), from cells of slightly less and more volume with the shape and atoms relaxed, at 0 K", "program": "dft", "known_error": "In our tests of r²SCAN on nine mostly stiff crystals without moments, the gap's dE/d ln V was on average 1.0 eV from the measured one and its dE/dP 7 meV per GPa, though a soft crystal's error per GPa can be many times that, and those tests say nothing of a magnet's slopes."}, "notes": ["The slopes leave out spin–orbit coupling, which can change them.", "The remaining notes are on the crystal's structure and ground state.", "In our tests on oxides, the gap in r²SCAN with a U missed measured ones by 0.5 eV on average, and was about as often too wide as too narrow.", "r²SCAN+U can choose the wrong magnetic order, or give one to a crystal that really has none."], "caution": "Some of these results are doubtful; see the notes after them.", "values": {"gap_slope_with_pressure_meV_per_GPa": null, "gap_slope_with_log_volume_eV": null, "least_direct_gap_slope_with_log_volume_eV": null, "log_moment_slope_with_log_volume": null, "hydrostatic_bulk_modulus_GPa": null}, "structure": {"cell": {"a": 4.794, "c": 9.219}, "sites": [["Mn", "2a", 0, 0, 0], ["Zr", "2a", 0, 0, 0.3329], ["Ta", "2a", 0, 0, 0.6657], ["O", "4c", 0.1867, 0.1867, 0.8375], ["O", "4c", 0.19, 0.19, 0.5112], ["O", "4c", 0.1999, 0.1999, 0.1616]], "relaxed_in": "r²SCAN+U (U = 1.7 eV on Mn)", "starting_structure": "a calculated one from the Alexandria database"}, "ground_state": {"method": "r²SCAN+U", "program": "dft", "energy_above_hull_meV_per_atom": 46, "band_gap_eV": 1.32, "band_gap_with_spin_orbit_eV": 1.29, "magnetic_order": "antiferromagnetic"}, "notes_on_the_results": {"notes": ["Under pressure the cell has a strain that costs next to nothing, so no slope is given.", "Its elastic constants didn't settle whether the structure is mechanically stable, and these results are for it with its symmetry kept."]}, "run_times": {"this_property": ["r²SCAN+U relaxation in a fixed cell, 5 runs (36 atoms, 90 k-points, spin-polarised): from 3.4 min (6 steps) to 12 min (12 steps) on 16 vCPUs, summing to 36 min."]}}